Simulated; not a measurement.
{"fragment": "AlH(N(CH3)2)", "formula": "AlC2H7N", "face": "Ni₂Al₃(10-11)", "about": "Part of a network of reactions for the thermal atomic layer deposition of Ni2Al3 on itself. The slab was cut from the crystal at rev-vdW-DF2's lattice (a = 4.023, c = 4.895 Å), and is 8.5 Å thick, with its lowest 56% of atoms held and Al outermost. In rev-vdW-DF2 it had the lowest surface energy of 27 endings of 9 low-index faces that aren't polar, each in its smallest cell, at chemical potentials midway between those of the film's equilibria with its two neighbouring solids. In rev-vdW-DF2's tests of this slab with Cl, CO and an adatom, a finer k-mesh than the energies' moved an energy of adsorption by up to 0.01 eV (0.9%), a wider cell (where the site was the same) by 0.01 eV (0.9%), and more held layers by 0.04 eV (2.9%), where the percentages are of those energies' mean size.", "method": "Plane-wave PAW DFT. rev-vdW-DF2 made the structures and vibrations, from starts that learned potentials proposed, and r²SCAN+rVV10, optB88-vdW and RPBE are single points on those structures. optB88-vdW is close kin to rev-vdW-DF2, so their agreement shows little, and RPBE has no dispersion, so it binds large fragments too weakly. A star marks what is adsorbed. Each fragment is alone in its cell on a clean face, where a film that grows is crowded and rough. Energies are electronic, with no zero-point energy unless they say so. The slab is Al60Ni30, with its lowest 50 atoms held, in a cell of 1.21 nm² by 25 Å, with a dipole correction. Its k-mesh is 2×2 shifted for structures and 3×3 for energies, which are extrapolated from a Gaussian smearing of 0.2 eV. Each energy had a search for lower electronic states. rev-vdW-DF2's also tested for a magnet, and the other methods have spin only where it found one. Free molecules and solids were relaxed in rev-vdW-DF2 too, in cells and meshes of their own, and each method has one cutoff for them and the slab. Atoms count as bonded within 1.22 times the sum of their covalent radii plus 0.1 Å, and hollows of different stacking aren't told apart. Wavenumbers are with the slab held still, so by the reduced mass the stretch of a bond to one of its atoms is too low, by up to about half where that atom is much the lighter.", "search": "The learned potential PET-MAD relaxed 112 starts, which were made by docking it at random sites. It then tried 64 changes to the lowest. Another learned potential relaxed 144 more starts. DFT relaxed 5 of the proposed structures.", "known_errors": ["Against 9 binding energies of H, O and small molecules on Ru, Rh and Ir, derived from measurements, the mean absolute error was 0.33 eV (29% of the mean size) in rev-vdW-DF2, 0.49 (43%) in r²SCAN+rVV10, 0.33 (29%) in optB88-vdW and 0.29 (25%) in RPBE. In rev-vdW-DF2, all of them were too strong. RPBE's error is mostly that of NH₃ and two alkanes, which it binds too weakly or not at all. In rev-vdW-DF2, 7 differences between them of over 0.2 eV (0.61 on average) were 25% off, and 100% had the right sign. So rev-vdW-DF2 missed our pass mark (0.2 eV and 25%, with differences under 50% off and 85% right in sign). Trends between faces are barely tested. No measured case had a halogen, a precursor or a large ligand, or was on Mo or a compound.", "In all 26 whole reactions that were checked against tabulated enthalpies (of metal halides, carbonyls and RuO₄), all four methods put the way from the gaseous precursor to the film too far uphill, by a mean 1.6 to 1.9 eV a molecule (47% to 57% of the mean size). Their spread doesn't show this error, and how it's shared among the steps is unknown.", "A random 75 early fragments were searched again, about three times as hard and from another seed. In rev-vdW-DF2 that found a state over 0.1 eV lower (3% of a mean formation energy) in 6 of them, by at most 0.8 eV. The larger ones among them had had about 50 to 65 starts on PET-MAD, where later ones have 112."], "first_starts_that_became_something_else_on_PET-MAD": {"Al(N(CH3)2)* + H*": 7}, "formation_energy_eV": {"reaction": "Al(solid) + 2 CH4(g) + NH3(g) → AlH(N(CH3)2)* + 2 H2(g)", "rev-vdW-DF2": 0.25, "r²SCAN+rVV10": 0.41, "optB88-vdW": 0.05, "RPBE": 1.39, "range": "1.34 eV, 255% of their mean size (0.36 eV without RPBE)", "signs": "agree"}, "in_rev-vdW-DF2": {"bonded": "Al to 4 Al; N to 1 Al", "bonds_to_the_slab_Å": {"Al1–Al(s)": [2.68, 2.75, 2.75, 2.8], "N6–Al(s)": [1.98]}, "own_bonds_Å": {"Al1–N6": 2.0, "C2–N6": 1.48, "N6–C7": 1.48, "Al1–H11": 1.6}, "bader_charge_e": -0.49, "bader_charges_e": {"Al1": 1.15, "C2": 0.29, "N6": -1.52, "C7": 0.29}, "work_function_eV": {"clean": 3.87, "with_it": 3.83}, "largest_move_of_a_slab_atom_Å": 0.39, "poses_and_their_eV_above_it_on_the_structures_mesh": [["Al to 4 Al; N to 1 Al", 0.0], ["Al to 4 Al; N to 1 Al", 0.17], ["Al to 4 Al; N to 1 Al; H to 1 Al", 0.17], ["Al to 4 Al; N to 1 Al; H to 1 Al", 0.22]], "structure_Å": "Al1 0.00 0.00 2.01; C2 2.31 1.52 2.89; H3 2.88 2.46 2.91; H4 2.12 1.20 3.93; H5 2.91 0.75 2.39; N6 1.03 1.71 2.18; C7 0.26 2.75 2.89; H8 -0.71 2.91 2.39; H9 0.06 2.44 3.93; H10 0.82 3.70 2.91; H11 -0.29 -0.47 3.52; Al(s) 1.71 -0.96 0.08; Al(s) -1.65 1.05 0.08; Al(s) 1.10 1.83 0.20; Al(s) -0.92 -1.55 0.02"}, "run_times": ["a search for a fragment's poses with the learned potential PET-MAD (101 atoms): 613 s on 16 vCPUs (AMD EPYC).", "relaxations with a learned potential, and not DFT (101 atoms): 19 s on one shared H100.", "rev-vdW-DF2 relaxation of a slab, 6 runs (90 to 101 atoms): 31 to 180 s each on 16 vCPUs (AMD EPYC, Intel Xeon).", "rev-vdW-DF2 single point on a slab, with a search for lower electronic states, 3 runs (90 to 101 atoms): 43 to 650 s each on 16 vCPUs (Intel Xeon).", "r²SCAN+rVV10 single point on a slab, with a search for lower electronic states, 2 runs (90 to 101 atoms): 128 to 135 s each on 16 vCPUs (AMD EPYC).", "optB88-vdW single point on a slab, with a search for lower electronic states, 2 runs (90 to 101 atoms): 32 to 48 s each on 16 vCPUs (AMD EPYC).", "RPBE single point on a slab, with a search for lower electronic states, 2 runs (90 to 101 atoms): 42 to 74 s each on 16 vCPUs (AMD EPYC, Intel Xeon).", "rev-vdW-DF2 force constants of an adsorbate by finite differences in the DFT code, 2 runs (101 atoms): 501 to 853 s each on 16 vCPUs (AMD EPYC, Intel Xeon)."]}